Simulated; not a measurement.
{"formula": "MgNbRuIn", "space_group": "F-43m", "property": "elastic stiffness", "method": {"name": "r²SCAN, from the stresses under strains of about 1% with the atoms relaxed, at 0 K", "program": "dft", "known_error": "In our tests of r²SCAN on semiconductors and insulators without moments, the bulk modulus was typically 6% from the measured one (167 crystals), and the shear modulus 4%, mostly too high (57)."}, "notes": ["The constants are the independent ones, in Voigt's notation.", "The first three moduli are a polycrystal's, as Hill's means of Reuss's and Voigt's bounds, and they give the sound speeds and the Debye temperature. The hydrostatic bulk modulus is a single crystal's, in the limit of zero pressure. The minimum conductivity is Cahill's estimate of what vibrations alone would carry in the same solid fully disordered, at high temperature, and isn't the crystal's.", "An elastically stable crystal can still have unstable vibrations.", "The remaining notes are on the crystal's structure and ground state.", "In an intermetallic compound, boride, carbide or silicide of a transition metal, the gap in r²SCAN can be too wide as well as too narrow."], "structure": {"cell": {"a": 6.46}, "sites": [["Mg", "4a", 0, 0, 0], ["Nb", "4c", 0.25, 0.25, 0.25], ["Ru", "4b", 0.5, 0.5, 0.5], ["In", "4d", 0.75, 0.75, 0.75]], "relaxed_in": "r²SCAN", "starting_structure": "a calculated one from the Open Quantum Materials Database"}, "values": {"bulk_modulus_GPa": 152, "shear_modulus_GPa": 50.0, "young_modulus_GPa": 135, "poisson_ratio": 0.35, "elastically_stable": true, "elastic_constants_GPa": {"C11": 190, "C12": 134, "C44": 73.7}, "density_g_per_cm3": 8.21, "hydrostatic_bulk_modulus_GPa": 152, "bulk_modulus_bounds_GPa": [152, 152], "shear_modulus_bounds_GPa": [44.5, 55.4], "universal_anisotropy_index": 1.2, "bulk_over_shear_modulus": 3.05, "young_moduli_along_x_y_z_GPa": [78.9, 78.9, 78.9], "linear_compressibilities_along_x_y_z_per_TPa": [2.19, 2.19, 2.19], "longitudinal_sound_speed_km_per_s": 5.17, "transverse_sound_speed_km_per_s": 2.47, "mean_sound_speed_km_per_s": 2.77, "debye_temperature_K": 322, "minimum_lattice_thermal_conductivity_W_per_m_K": 0.86}, "ground_state": {"method": "r²SCAN", "program": "dft", "energy_above_hull_meV_per_atom": 70, "magnetic_order": "none"}, "run_times": {"this_property": ["r²SCAN relaxation in a fixed cell for the elastic constants, 3 runs (4 atoms, 9×9×9 k-mesh): from 7 s (1 step) to 25 s (4 steps) on 4 vCPUs (AMD EPYC), summing to 57 s."]}}